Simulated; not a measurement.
{"formula": "Li2B4O7", "space_group": "I4_1cd", "property": "relaxed structure and ground state", "method": {"name": "HSEsol", "program": "dft", "in_general": "The crystal is relaxed with density functional theory in a plane-wave PAW code, using HSEsol, a hybrid of PBEsol with a quarter of exact exchange at short range, with spin. DFT starts from a learned potential's guess (PET-MAD or PET-OMat) where that lies near the starting structure, and from the starting structure too where the guess goes far. A few collinear magnetic orders are tried wherever a moment survives, and the relaxation keeps the starting symmetry unless such an order lowers it. All this is at 0 K, for perfectly ordered crystals, without zero-point energy, spin–orbit coupling, a Hubbard U or long-range dispersion forces. Here r²SCAN relaxes each crystal first and searches its magnetic orders. HSEsol then relaxes it again on a coarser k-mesh, and its energy is corrected to the usual mesh by the change that r²SCAN shows between the two. In HSE06, where we tested it, that leaves an error of about 2 meV per atom in an insulator, and up to 20 in a metal. Where both functionals give a crystal no moments and a gap of over 0.15 eV, and r²SCAN shows that the coarser mesh displaces its structure, that is corrected in the same way.", "caveats": ["HSEsol keeps HSE06's screening length, which HSE06's authors chose partly by its agreement with 13 solids' measured band gaps, and this crystal may have been among them."]}, "structure": {"cell": {"a": 9.401, "c": 10.499}, "sites": [["Li", "16b", 0.1607, 0.176, 0], ["B", "16b", 0.0506, 0.1131, 0.7442], ["B", "16b", 0.0835, 0.3316, 0.6119], ["O", "8a", 0, 0, 0.1656], ["O", "16b", 0.0596, 0.3449, 0.0916], ["O", "16b", 0.0706, 0.1771, 0.3153], ["O", "16b", 0.1339, 0.2199, 0.6787]], "relaxed_in": "HSEsol", "starting_structure": "a measured one from the Crystallography Open Database", "before_relaxation": {"space_group": "I4_1cd", "cell": {"a": 9.479, "c": 10.29}, "sites": [["Li", "16b", 0.1497, 0.1651, 0], ["B", "16b", 0.0537, 0.1125, 0.7316], ["B", "16b", 0.0861, 0.3319, 0.5999], ["O", "8a", 0, 0, 0.1492], ["O", "16b", 0.0568, 0.3438, 0.0803], ["O", "16b", 0.0671, 0.1776, 0.3054], ["O", "16b", 0.1372, 0.2183, 0.6645]]}}, "values": {"volume_Å3_per_atom": 8.92, "density_g_per_cm3": 2.42, "formation_energy_eV_per_atom": -2.588, "band_gap_eV": 7.61, "least_direct_gap_eV": 7.68, "magnetic_order": "none"}, "measured": ["Measured at an unlisted temperature: a = 9.479 Å and c = 10.290 Å (Muradyan et al., Kristallografiya 34, 1400, 1989; COD 1511473). The relaxed volume is 0.4% larger. In the measured cell, the relaxed fractional coordinates put every atom within 0.19 Å of its measured place."], "notes_on_the_results": {"notes": ["Relaxed Li₂B₄O₇: space group I4_1cd, 52 atoms in the primitive cell, 8.92 Å³ per atom, 2.42 g/cm³", "Neighbours: Li has 4 O at 1.94 to 2.08 Å [LiO₄, with angles of 68 to 142°]. B1 has 4 O at 1.43 to 1.50 Å. B2 has 3 O (1 at 1.35, 1 at 1.36 and 1 at 1.37 Å). O1 has 2 B at 1.43 Å (109° apart). O2 has 2 B at 1.37 and 1.50 Å (120° apart) and 2 Li at 1.99 and 2.08 Å. O3 and O4 have 2 B at 1.35 to 1.49 Å (116 to 127° apart) and 1 Li at 1.94 to 2.02 Å. The shortest Li–Li distance is 3.04 Å.", "Formation energy: −2.588 eV per atom, from bcc Li (space group Im-3m), α-rhombohedral B (space group R-3m) and O₂ molecules.", "Magnetism: no moments.", "r²SCAN had relaxed the crystal to 8.98 Å³ per atom.", "Band gap (HSEsol): 7.61 eV, indirect, from the zone-boundary point k = (0, 0, 1) to Γ. The least direct gap is 7.68 eV, at Γ. On this structure r²SCAN's gap is 6.54 eV, and its least direct gap is 6.61 eV. Here k is in the reciprocal axes of the conventional cell."]}, "run_times": {"this_calculation": ["The learned potential PET-MAD, first guess at the structure, which DFT may not use (52 atoms): 11 s on 4 vCPUs (Intel Xeon).", "r²SCAN single point, 2 runs (52 atoms): 9 s (5×5×5 k-mesh) and 20 s (3×3×3 k-mesh, spin-polarised) on 16 vCPUs (AMD EPYC).", "r²SCAN single point, 2 runs (52 atoms): 10 s (2×2×2 k-mesh) and 33 s (5×5×5 k-mesh) on 4 vCPUs (Intel Xeon).", "r²SCAN relaxation (52 atoms, 3×3×3 k-mesh, 5 steps): 90 s on 4 vCPUs (Intel Xeon 6975P-C).", "HSEsol relaxation (52 atoms, 2×2×2 k-mesh, 8 steps): 5.8 min on 16 vCPUs (AMD EPYC).", "r²SCAN single point with band energies, 2 runs (52 atoms, 3×3×3 k-mesh): 21 s (bands at 12 k-points) and 49 s (bands at 37 k-points) on 16 vCPUs (Intel Xeon).", "HSEsol single point (52 atoms, 16 k-points): 40 s on 16 vCPUs (AMD EPYC).", "Together these used 2.3 vCPU-hours."]}}